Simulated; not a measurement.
{"material": "amorphous Zr₁O₁.₄₅N₀.₃₆ on monolayer WSe₂", "family": "amorphous insulators on monolayer channels", "design": {"channel": "WSe2", "host": "Zr", "guest": "Zr", "share": 0.5, "nitrogen": 0.2}, "what": "one periodic stack of amorphous Zr₁O₁.₄₅N₀.₃₆ and monolayer WSe₂, with two interfaces", "formula": "W12Zr42H8N16O64Se24", "method": "A stack is periodic, with one perfect trigonal prismatic sheet of 12 formula units between the two faces of a film of the insulator. The film was melted and quenched alone by the learned potential PET-MAD, with every mass set to 25 u, and four hydrogens on each face, which extra anions balance (two H₂O in an oxide). Restraints kept it within 21 Å, the anions apart, and each hydrogen on an anion near its face. That potential, with D3's dispersion, laid the sheet on the film and set the stack's height. Then r²SCAN+rVV10 relaxed its atoms for up to about eight steps at Γ, and r²SCAN at one other k-point lined up the sheet and the film's middle by the potentials at their atoms. The insulator's edges are medians over 6 cells of the glass alone, which PET-MAD quenched and r²SCAN relaxed. They are from PBE0 with 1/ε∞ of exact exchange, in one snapshot of PET-MAD's zero-point and 300 K vibrations. The sheet is cut from the 2H crystal, as r²SCAN+rVV10 relaxes that. Its edges are the free sheet's in HSE06, each moved as spin–orbit coupling moves r²SCAN's. The code is our DFT code, but for the crystal, the spin–orbit shifts and the glass's ε∞, which are VASP's.", "check_against_measurements": {"summary": "This method failed its check, against 20 barriers for holes by photoemission on MoS₂ and WS₂ of one or more layers. A change of insulator was 1.31 eV off (root mean square), where 0.5 was allowed and predicting no change gives 1.28. The values were 1.0 eV off, and the worst, one each of TiO₂ and ZnO, 2.5 eV. Three changes of channel on silica were 0.95 eV off, against 0.57. Six conduction edges by internal photoemission were from 0.4 eV too low to 1.4 eV too high. These figures are from before hydrogen was tethered to the anions in the melt. The channel's gap, which the barrier for electrons subtracts, is unchecked, as are the density, the permittivity and the bonds.", "properties": {}}, "caveats": ["The barriers rest on the dipoles of the film's faces, which the potential and the assumed amount of hydrogen set, and the standard errors leave that out. The potential feels no long-range field, and nothing keeps a film unpolarised. So a stack's barriers are for the film's middle, between faces whose own can differ by 2 eV. An insulator that is grown on a sheet may meet it quite differently, and its screening of the sheet's gap isn't included.", "A stack has a gap if r²SCAN gives it over 0.3 eV at its one k-point. The others are averaged in, and the mean is unsound if they are the majority.", "By our own rule, a cell is partly crystallised if its cations' strongest Bragg peak is over half a perfect crystal's. Glassy ones have 0.15 to 0.4 of it, and some lie between.", "The hybrid's gaps of these glasses can miss those of real films by about 2 eV either way. Silica's is 9.9 eV against a measured 8.9 (Afanas'ev and Stesmans, 2000).", "The quick quench leaves defects in some films, such as molecules of water, or silicon with under four anions."], "this_stack": {"electron_barrier_ev": 0.807, "hole_barrier_ev": 1.569, "r2scan_gap_at_one_k_point_ev": 2.294}, "mean_of_all_stacks": {"electron_barrier_ev": 0.966, "hole_barrier_ev": 1.41, "percent_with_a_gap": 100.0}, "partly_crystallised": false, "strongest_bragg_peak_of_the_cations": 0.253, "closest_pair_across_without_hydrogen": {"atoms": "Se–O", "angstrom": 2.91}, "hydrogens_on_no_anion": 0, "oxygens_with_two_or_more_hydrogens": 0, "quench_ps": 14.7, "structure_from_learned_potential": {"lattice_angstrom": [[11.424, 0.0, 0.0], [-5.712, 9.894, 0.0], [0.0, 0.0, 25.199]], "sites_fractional": [["W", 0.1658, 0.679, 0.068], ["Se", 0.8335, 0.3459, 0.0018], ["Se", 0.8362, 0.3473, 0.1332], ["W", 0.3316, 0.0127, 0.0677], ["Se", 0.9999, 0.6802, 0.0021], ["Se", 0.9994, 0.6798, 0.134], ["W", 0.1655, 0.1793, 0.0677], ["Se", 0.833, 0.8467, 0.0021], ["Se", 0.8321, 0.8456, 0.134], ["W", 0.3314, 0.5119, 0.0672], ["Se", 0.9985, 0.178, 0.0016], ["Se", 0.0004, 0.18, 0.134], ["W", 0.4981, 0.8456, 0.0685], ["Se", 0.1661, 0.5131, 0.0013], ["Se", 0.1662, 0.5121, 0.1337], ["W", 0.4997, 0.3479, 0.067], ["Se", 0.1656, 0.0124, 0.0017], ["Se", 0.1663, 0.0135, 0.1341], ["W", 0.666, 0.6795, 0.0676], ["Se", 0.332, 0.3457, 0.0012], ["Se", 0.3329, 0.3462, 0.1334], ["W", 0.8331, 0.0131, 0.0686], ["Se", 0.4993, 0.6801, 0.0018], ["Se", 0.4976, 0.6776, 0.1329], ["W", 0.6672, 0.1804, 0.0682], ["Se", 0.3327, 0.846, 0.0018], ["Se", 0.3313, 0.8467, 0.134], ["W", 0.8337, 0.5135, 0.0678], ["Se", 0.5001, 0.1796, 0.0019], ["Se", 0.4991, 0.1815, 0.1322], ["W", 0.9998, 0.8468, 0.0681], ["Se", 0.6674, 0.5139, 0.0015], ["Se", 0.6661, 0.5129, 0.1334], ["W", 0.0012, 0.346, 0.0675], ["Se", 0.6649, 0.0123, 0.0036], ["Se", 0.6655, 0.0131, 0.1345], ["O", 0.6149, 0.1537, 0.6338], ["Zr", 0.086, 0.1768, 0.7161], ["Zr", 0.6001, 0.0734, 0.3725], ["O", 0.1635, 0.4608, 0.6295], ["O", 0.3555, 0.0935, 0.6333], ["O", 0.0681, 0.3723, 0.3471], ["O", 0.4006, 0.9215, 0.8491], ["O", 0.9861, 0.784, 0.7267], ["N", 0.6078, 0.9182, 0.6485], ["O", 0.0887, 0.1436, 0.5367], ["Zr", 0.9992, 0.1925, 0.3091], ["O", 0.9211, 0.9413, 0.4448], ["Zr", 0.934, 0.1828, 0.5285], ["O", 0.4906, 0.4037, 0.2705], ["O", 0.5482, 0.4693, 0.3697], ["Zr", 0.3753, 0.1223, 0.7114], ["Zr", 0.7828, 0.5959, 0.6], ["O", 0.011, 0.236, 0.4547], ["O", 0.5558, 0.1329, 0.7438], ["Zr", 0.4492, 0.9222, 0.7749], ["Zr", 0.249, 0.5426, 0.7051], ["Zr", 0.3342, 0.4812, 0.5829], ["O", 0.6828, 0.3231, 0.2289], ["N", 0.7505, 0.4333, 0.5518], ["Zr", 0.2123, 0.528, 0.3001], ["O", 0.8894, 0.1313, 0.6757], ["O", 0.8338, 0.3635, 0.6747], ["Zr", 0.8323, 0.3447, 0.2739], ["N", 0.7641, 0.0297, 0.8807], ["Zr", 0.0088, 0.6596, 0.3291], ["Zr", 0.5717, 0.775, 0.7078], ["Zr", 0.7939, 0.6887, 0.7507], ["O", 0.253, 0.1094, 0.4521], ["Zr", 0.5495, 0.4137, 0.5176], ["O", 0.9817, 0.6538, 0.6261], ["O", 0.4491, 0.0195, 0.4287], ["Zr", 0.5117, 0.2317, 0.2706], ["Zr", 0.448, 0.9521, 0.6218], ["N", 0.9237, 0.7119, 0.5221], ["Zr", 0.1711, 0.0464, 0.3767], ["N", 0.0216, 0.5294, 0.2625], ["O", 0.1859, 0.6592, 0.3492], ["Zr", 0.3559, 0.0242, 0.4964], ["Zr", 0.927, 0.3246, 0.4068], ["O", 0.7269, 0.5357, 0.6777], ["Zr", 0.2209, 0.1449, 0.5966], ["N", 0.6416, 0.9482, 0.7577], ["Zr", 0.1136, 0.7758, 0.5546], ["Zr", 0.3076, 0.8191, 0.4004], ["O", 0.1281, 0.8113, 0.2771], ["O", 0.8162, 0.7871, 0.5941], ["O", 0.0421, 0.4986, 0.4502], ["O", 0.1861, 0.4108, 0.5218], ["O", 0.7431, 0.1432, 0.4982], ["O", 0.3655, 0.6818, 0.4337], ["O", 0.3091, 0.319, 0.646], ["O", 0.9885, 0.0141, 0.3381], ["Zr", 0.7132, 0.114, 0.6972], ["Zr", 0.6196, 0.6043, 0.3007], ["O", 0.9698, 0.1015, 0.7771], ["O", 0.7749, 0.8308, 0.697], ["Zr", 0.7205, 0.4512, 0.3821], ["Zr", 0.3205, 0.8689, 0.2697], ["O", 0.5794, 0.6048, 0.734], ["Zr", 0.2232, 0.6033, 0.4964], ["N", 0.1986, 0.3338, 0.2732], ["Zr", 0.7137, 0.3707, 0.7326], ["O", 0.6402, 0.7502, 0.4825], ["O", 0.2178, 0.1246, 0.7385], ["Zr", 0.347, 0.3554, 0.3326], ["Zr", 0.2133, 0.271, 0.4726], ["Zr", 0.1278, 0.7695, 0.6907], ["O", 0.0499, 0.0557, 0.6421], ["O", 0.1985, 0.2473, 0.3878], ["N", 0.4979, 0.99, 0.545], ["O", 0.5122, 0.2213, 0.5176], ["O", 0.5174, 0.3265, 0.7177], ["O", 0.0598, 0.5694, 0.5472], ["O", 0.8897, 0.2921, 0.5784], ["O", 0.6421, 0.9425, 0.4248], ["N", 0.5601, 0.5144, 0.5893], ["O", 0.8011, 0.2531, 0.7671], ["O", 0.905, 0.6221, 0.4051], ["Zr", 0.6753, 0.2227, 0.5571], ["Zr", 0.5021, 0.618, 0.4139], ["O", 0.2044, 0.984, 0.5513], ["O", 0.6142, 0.7316, 0.248], ["O", 0.3776, 0.6547, 0.5491], ["N", 0.3121, 0.9166, 0.7211], ["O", 0.7822, 0.5184, 0.7811], ["O", 0.1587, 0.8652, 0.3815], ["Zr", 0.8889, 0.5379, 0.4825], ["O", 0.4105, 0.4483, 0.4603], ["O", 0.338, 0.3062, 0.5429], ["O", 0.7869, 0.796, 0.8112], ["O", 0.8891, 0.2106, 0.2539], ["N", 0.4427, 0.9152, 0.3354], ["O", 0.7859, 0.5905, 0.3101], ["Zr", 0.7972, 0.9715, 0.8083], ["O", 0.3861, 0.7202, 0.7456], ["O", 0.4191, 0.593, 0.6594], ["O", 0.4152, 0.0471, 0.238], ["Zr", 0.6216, 0.9315, 0.5051], ["N", 0.7991, 0.9793, 0.5481], ["N", 0.2379, 0.8026, 0.4879], ["O", 0.6749, 0.746, 0.3647], ["O", 0.8882, 0.4402, 0.3468], ["Zr", 0.8296, 0.8255, 0.5097], ["O", 0.2457, 0.8048, 0.6192], ["O", 0.3376, 0.6973, 0.2473], ["O", 0.0974, 0.5835, 0.7021], ["O", 0.6845, 0.5115, 0.4587], ["N", 0.6315, 0.2496, 0.3333], ["Zr", 0.8319, 0.9511, 0.6323], ["O", 0.1757, 0.3712, 0.7393], ["N", 0.3913, 0.5574, 0.3393], ["N", 0.8225, 0.1305, 0.3616], ["O", 0.3235, 0.1539, 0.3263], ["Zr", 0.514, 0.4705, 0.6722], ["Zr", 0.8073, 0.9433, 0.387], ["Zr", 0.9897, 0.4696, 0.6236], ["O", 0.7715, 0.3453, 0.4368], ["H", 0.4306, 0.7138, 0.2458], ["H", 0.6673, 0.7911, 0.2197], ["H", 0.2252, 0.3254, 0.2353], ["H", 0.0402, 0.5765, 0.2265], ["H", 0.4448, 0.9345, 0.8828], ["H", 0.7614, 0.9856, 0.9158], ["H", 0.8986, 0.305, 0.7671], ["H", 0.7724, 0.1208, 0.8879]]}, "structure_after_r2scan": {"lattice_angstrom": [[11.424, 0.0, 0.0], [-5.712, 9.894, 0.0], [0.0, 0.0, 25.199]], "sites_fractional": [["W", 0.1596, 0.6906, 0.0652], ["Se", 0.8268, 0.3581, 0.999], ["Se", 0.8316, 0.36, 0.1309], ["W", 0.3268, 0.0258, 0.0657], ["Se", 0.9939, 0.6922, 0.9991], ["Se", 0.9937, 0.6915, 0.1319], ["W", 0.1603, 0.191, 0.0649], ["Se", 0.8275, 0.8589, 0.9997], ["Se", 0.8274, 0.8588, 0.1318], ["W", 0.3268, 0.5252, 0.0646], ["Se", 0.9931, 0.19, 0.9986], ["Se", 0.9953, 0.1925, 0.1314], ["W", 0.4934, 0.8583, 0.0663], ["Se", 0.1608, 0.5256, 0.9982], ["Se", 0.1605, 0.5237, 0.1312], ["W", 0.4947, 0.3599, 0.0649], ["Se", 0.1607, 0.0244, 0.9989], ["Se", 0.1609, 0.026, 0.1322], ["W", 0.6604, 0.6913, 0.0654], ["Se", 0.3272, 0.3583, 0.9985], ["Se", 0.3272, 0.3587, 0.131], ["W", 0.827, 0.0258, 0.0659], ["Se", 0.4947, 0.6933, 0.999], ["Se", 0.4924, 0.6899, 0.1311], ["W", 0.6608, 0.193, 0.0663], ["Se", 0.3274, 0.8586, 0.9997], ["Se", 0.325, 0.8576, 0.1318], ["W", 0.8276, 0.5256, 0.0653], ["Se", 0.4944, 0.192, 0.9992], ["Se", 0.4933, 0.194, 0.131], ["W", 0.9948, 0.8589, 0.0657], ["Se", 0.6615, 0.5261, 0.9988], ["Se", 0.661, 0.5252, 0.1319], ["W", 0.9954, 0.3582, 0.0644], ["Se", 0.6586, 0.0258, 0.0009], ["Se", 0.6603, 0.0259, 0.1329], ["O", 0.6165, 0.1504, 0.6338], ["Zr", 0.0871, 0.1735, 0.717], ["Zr", 0.5996, 0.07, 0.3715], ["O", 0.1643, 0.4553, 0.6317], ["O", 0.3561, 0.0874, 0.6352], ["O", 0.0698, 0.3687, 0.3481], ["O", 0.4027, 0.9173, 0.8508], ["O", 0.9874, 0.7814, 0.7265], ["N", 0.6129, 0.9168, 0.6485], ["O", 0.0919, 0.1372, 0.5365], ["Zr", 0.9968, 0.1907, 0.3073], ["O", 0.9271, 0.9372, 0.4427], ["Zr", 0.9446, 0.1882, 0.529], ["O", 0.4899, 0.4002, 0.2714], ["O", 0.5467, 0.4656, 0.3711], ["Zr", 0.3761, 0.1173, 0.713], ["Zr", 0.784, 0.5942, 0.6008], ["O", 0.015, 0.2323, 0.4543], ["O", 0.5571, 0.1255, 0.744], ["Zr", 0.4522, 0.9176, 0.7767], ["Zr", 0.2502, 0.5382, 0.7068], ["Zr", 0.3335, 0.4755, 0.5843], ["O", 0.6807, 0.3206, 0.2288], ["N", 0.7509, 0.4305, 0.5522], ["Zr", 0.2147, 0.5267, 0.3017], ["O", 0.8907, 0.1268, 0.6774], ["O", 0.8356, 0.3589, 0.6755], ["Zr", 0.8312, 0.345, 0.2737], ["N", 0.7645, 0.0205, 0.8819], ["Zr", 0.0086, 0.6558, 0.3308], ["Zr", 0.5746, 0.7714, 0.7078], ["Zr", 0.7957, 0.6842, 0.7504], ["O", 0.256, 0.105, 0.4527], ["Zr", 0.5506, 0.4092, 0.5188], ["O", 0.9834, 0.6508, 0.6275], ["O", 0.4534, 0.0151, 0.4296], ["Zr", 0.5099, 0.2279, 0.2703], ["Zr", 0.4526, 0.9498, 0.6211], ["N", 0.9251, 0.7078, 0.524], ["Zr", 0.1695, 0.0429, 0.3771], ["N", 0.0219, 0.5296, 0.2644], ["O", 0.1832, 0.6519, 0.3528], ["Zr", 0.358, 0.021, 0.4962], ["Zr", 0.9275, 0.3204, 0.4069], ["O", 0.7281, 0.5305, 0.6784], ["Zr", 0.2232, 0.1402, 0.5973], ["N", 0.6446, 0.9434, 0.7577], ["Zr", 0.1157, 0.7723, 0.5562], ["Zr", 0.3073, 0.8141, 0.4012], ["O", 0.1283, 0.8097, 0.2791], ["O", 0.816, 0.7842, 0.5937], ["O", 0.0402, 0.4905, 0.4525], ["O", 0.181, 0.4013, 0.5243], ["O", 0.7517, 0.1451, 0.4985], ["O", 0.3671, 0.6771, 0.4347], ["O", 0.3104, 0.3142, 0.6471], ["O", 0.9891, 0.0142, 0.3371], ["Zr", 0.7145, 0.1094, 0.6977], ["Zr", 0.619, 0.6012, 0.3006], ["O", 0.9723, 0.0993, 0.7786], ["O", 0.7763, 0.8259, 0.6963], ["Zr", 0.7202, 0.448, 0.3829], ["Zr", 0.3196, 0.8692, 0.2689], ["O", 0.5814, 0.601, 0.7347], ["Zr", 0.2243, 0.5979, 0.4971], ["N", 0.1991, 0.3334, 0.2748], ["Zr", 0.7165, 0.3663, 0.7341], ["O", 0.6473, 0.752, 0.4819], ["O", 0.2187, 0.1215, 0.7392], ["Zr", 0.3475, 0.3515, 0.3332], ["Zr", 0.217, 0.2666, 0.4731], ["Zr", 0.1309, 0.7665, 0.6926], ["O", 0.0516, 0.0524, 0.6424], ["O", 0.203, 0.245, 0.3893], ["N", 0.5035, 0.9871, 0.5451], ["O", 0.5145, 0.2169, 0.5181], ["O", 0.5195, 0.3215, 0.7195], ["O", 0.0653, 0.5687, 0.5486], ["O", 0.892, 0.2909, 0.5797], ["O", 0.6462, 0.9417, 0.4236], ["N", 0.5617, 0.5103, 0.5907], ["O", 0.8023, 0.2486, 0.7686], ["O", 0.907, 0.6185, 0.4063], ["Zr", 0.6798, 0.2209, 0.5576], ["Zr", 0.5057, 0.6158, 0.4153], ["O", 0.2084, 0.9796, 0.5522], ["O", 0.6218, 0.7281, 0.2462], ["O", 0.3757, 0.6471, 0.5503], ["N", 0.3119, 0.9125, 0.7249], ["O", 0.7846, 0.5156, 0.7818], ["O", 0.161, 0.8636, 0.3828], ["Zr", 0.8899, 0.5347, 0.4829], ["O", 0.4122, 0.4471, 0.4627], ["O", 0.3403, 0.3019, 0.5442], ["O", 0.7891, 0.7916, 0.8111], ["O", 0.8877, 0.212, 0.2527], ["N", 0.4405, 0.9122, 0.335], ["O", 0.7837, 0.5844, 0.3118], ["Zr", 0.8, 0.9664, 0.8089], ["O", 0.3891, 0.7171, 0.7462], ["O", 0.42, 0.5879, 0.6603], ["O", 0.4116, 0.0455, 0.2357], ["Zr", 0.6299, 0.9344, 0.5037], ["N", 0.8077, 0.9809, 0.5474], ["N", 0.2399, 0.798, 0.4883], ["O", 0.6757, 0.7426, 0.3644], ["O", 0.8881, 0.4362, 0.3478], ["Zr", 0.8369, 0.8269, 0.5093], ["O", 0.2483, 0.8037, 0.6213], ["O", 0.333, 0.6941, 0.2469], ["O", 0.0989, 0.5794, 0.7033], ["O", 0.6858, 0.509, 0.4594], ["N", 0.6313, 0.2475, 0.3334], ["Zr", 0.8342, 0.9487, 0.6317], ["O", 0.1761, 0.3667, 0.7411], ["N", 0.3939, 0.5557, 0.3396], ["N", 0.8236, 0.1286, 0.361], ["O", 0.3217, 0.1495, 0.3262], ["Zr", 0.5148, 0.465, 0.6734], ["Zr", 0.8104, 0.9395, 0.386], ["Zr", 0.9917, 0.467, 0.6252], ["O", 0.7712, 0.3418, 0.4371], ["H", 0.425, 0.7093, 0.2438], ["H", 0.6758, 0.792, 0.2193], ["H", 0.2273, 0.3277, 0.2368], ["H", 0.0478, 0.5808, 0.2292], ["H", 0.4441, 0.9283, 0.885], ["H", 0.7443, 0.9646, 0.9153], ["H", 0.8999, 0.2977, 0.7702], ["H", 0.7771, 0.1121, 0.8917]]}, "definitions": "The barrier for holes is the channel's valence edge less the insulator's, and that for electrons is the insulator's conduction edge less the channel's. By our own rule, the glass's valence edge passes over one filled level for every 20 anions, which in oxides usually puts it 0.2 to 0.7 eV under the highest, and with nitrogen can put it further. Its conduction edge passes over up to as many empty levels that are spread over fewer than ten atoms.", "run_times": ["r²SCAN and HSE06 on the channel in our DFT code, 2 runs (3 to 12 atoms): 24 to 45 s each on 16 vCPUs (AMD EPYC, Intel Xeon).", "melt, quench and vibrations of the glass with PET-MAD, 6 runs (101 atoms): 2,112 to 2,162 s each on 4 vCPUs (AMD EPYC).", "r²SCAN relaxation of the glass in our DFT code, 6 runs (101 atoms): 88 to 740 s each on 16 vCPUs (AMD EPYC).", "levels of the glass in our DFT code, once with HSE06 and twice with dielectric-dependent PBE0, 6 runs (101 atoms): 194 to 850 s each on 16 vCPUs (AMD EPYC, Intel Xeon).", "melt and quench of the film with PET-MAD, 16 runs (130 atoms): 825 to 1,561 s each on 4 vCPUs (Intel Xeon).", "relaxation of the sheet on the film with PET-MAD and D3, 16 runs (166 atoms): 211 to 730 s each on 4 vCPUs (AMD EPYC, Intel Xeon).", "r²SCAN+rVV10 relaxation of the stack in our DFT code, 16 runs (166 atoms): 84 to 163 s each on 16 vCPUs (AMD EPYC)."]}